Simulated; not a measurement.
{"formula": "C13H17NO", "space_group": "P2_1", "property": "Bader charges", "method": {"name": "r²SCAN+rVV10, with Bader's analysis of the density", "program": "our DFT code", "known_error": "In our tests on over 100 crystals, our DFT code's and VASP's mean charges of an element differed by 0.01 e in the median, and by about 0.3 e at most, in perchlorates, where our DFT code's match a calculation with all the electrons."}, "notes": ["Sites are numbered by element in the order of the structure's list, and are given only where an element's atoms differ by 0.05 e or more.", "A Bader charge is not an oxidation state: in a salt it's usually smaller, and in an alloy it also counts how the atoms share the space.", "Our own script averages the atoms' charges, and gives any maximum of the density on a bond between two like atoms of a non-metal or metalloid to those atoms.", "The remaining notes are on the crystal's structure and ground state.", "In a crystal of molecules, the gap in r²SCAN+rVV10 was typically 35 to 45% narrower than by G₀W₀ in our tests."], "values": {"mean_charges_e": {"C": 0.14, "H": 0.05, "O": -1.26, "N": -1.31}, "charges_of_unlike_sites_e": {"C1": 1.52, "C2": -0.04, "C3": -0.03, "C4": -0.04, "C5": -0.05, "C6": 0.02, "C7": 0.39, "C8": 0.01, "C9": -0.04, "C10": -0.04, "C11": 0.02, "C12": 0.03, "C13": 0.01, "H1": 0.03, "H2": -0.02, "H3": 0.01, "H4": 0.06, "H5": 0.0, "H6": 0.06, "H7": -0.01, "H8": 0.08, "H9": 0.0, "H10": 0.0, "H11": 0.48, "H12": 0.01, "H13": 0.05, "H14": 0.04, "H15": 0.01, "H16": -0.02, "H17": 0.01}, "mean_basin_volumes_Å3": {"C": 9.1, "H": 6.5, "O": 18.5, "N": 13.4}}, "structure": {"cell": {"a": 5.144, "b": 6.468, "c": 15.927, "beta": 91.61}, "sites": [["C", "2a", 0.0012, 0, 0.284], ["C", "2a", 0.0598, 0.177, 0.3416], ["C", "2a", 0.0772, 1.0107, 0.6076], ["C", "2a", 0.117, 0.8405, 0.6593], ["C", "2a", 0.1381, 0.5165, 0.4473], ["C", "2a", 0.1622, 0.6311, 0.044], ["C", "2a", 0.1735, 0.7232, 0.1974], ["C", "2a", 0.192, 0.8057, 0.1079], ["C", "2a", 0.2784, 0.1852, 0.3953], ["C", "2a", 0.315, 0.3537, 0.4486], ["C", "2a", 0.3402, 0.3785, 0.1515], ["C", "2a", 0.3575, 0.4577, 0.0615], ["C", "2a", 0.374, 0.5546, 0.2146], ["H", "2a", -0.0213, 0.6597, 0.2056], ["H", "2a", 0.0351, 0.0675, 0.9532], ["H", "2a", 0.0432, 0.9242, 0.0972], ["H", "2a", 0.1661, 0.6474, 0.4892], ["H", "2a", 0.1823, 0.6912, 0.9802], ["H", "2a", 0.2139, 0.1383, 0.6101], ["H", "2a", 0.1494, 0.3059, 0.1594], ["H", "2a", 0.2848, 0.8313, 0.7015], ["H", "2a", 0.3261, 0.3311, 0.0168], ["H", "2a", 0.382, 0.8807, 0.102], ["H", "2a", 0.3896, 0.9405, 0.2701], ["H", "2a", 0.3548, 0.4991, 0.2789], ["H", "2a", 0.4194, 0.0605, 0.396], ["H", "2a", 0.4837, 0.3585, 0.4908], ["H", "2a", 0.4317, 0.1226, 0.7898], ["H", "2a", 0.4455, 0.0163, 0.9483], ["H", "2a", 0.4856, 0.2578, 0.164], ["O", "2a", 0.2266, 0.4606, 0.7384], ["N", "2a", 0.205, 0.8896, 0.2583]], "relaxed_in": "r²SCAN+rVV10", "starting_structure": "a measured one from the Crystallography Open Database"}, "ground_state": {"method": "r²SCAN+rVV10", "program": "our DFT code", "energy_above_hull_meV_per_atom": 100, "magnetic_order": "none"}, "notes_on_the_results": {"notes": ["The remaining notes are on the crystal's structure and ground state.", "Its volume ends 7% smaller than in the measured structure from which it began. The calculation leaves out thermal and zero-point expansion."]}, "run_times": {"this_property": ["Our DFT code, r²SCAN+rVV10 single point with Bader charges (64 atoms, 72 k-points): 32 s on 16 vCPUs (AMD EPYC)."]}}